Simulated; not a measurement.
{"formula": "Ti2Nb2C3", "space_group": "C2/m", "property": "phonon-limited electrical resistivity", "method": {"name": "Harmonic phonons and their coupling to the electrons by linear response in r²SCAN, without spin–orbit coupling, and then the Boltzmann equation, whose result our own script scales to the converged plasma energy", "program": "dft", "known_error": "In our tests it gave 0.35 to 1.6 times the measured resistivities of 37 compounds, and typically 0.85 times."}, "notes": ["The mesh of phonons stands for a supercell 12 Å wide. The electrons' smearing of 0.4 eV, with which the phonons were calculated, can hide a weak charge-density wave. For the sums over the Fermi surface, the phonons and their coupling were interpolated onto a much denser mesh.", "The resistivity that is given without an axis is the inverse of the conductivity's mean over directions, the mean free path is a mean too, and the plasma energy a root mean square.", "In our tests on 20 superconductors, λ in r²SCAN was typically 1.5 times the value inferred from experiment."], "caution": "Some of these results are doubtful; see the notes after them.", "values": {"resistivity_300K_microohm_cm": 28, "principal_resistivity_300K_microohm_cm": [21, 29, 40], "directions_of_principal_resistivity": ["along b", "at 16° to c", "at 6° to a"], "resistivity_rise_300K_percent_per_K": 0.46, "resistivity_77K_microohm_cm": 2.3, "resistivity_of_8nm_wire_along_best_of_three_axes_300K_microohm_cm": 34, "current_weighted_mean_free_path_300K_nm": 7.7, "drude_lifetime_300K_fs": 17, "electronic_thermal_conductivity_by_wiedemann_franz_300K_W_per_m_K": 26, "plasma_energy_eV": 3.2, "principal_plasma_energy_eV": [2.6, 3.1, 3.9], "directions_of_principal_plasma_energy": ["at 8° to a", "at 2° to c", "along b"], "root_mean_square_fermi_speed_1e6_m_per_s": 0.39, "states_of_both_spins_at_fermi_level_per_eV_per_atom": 0.32, "electron_phonon_coupling_lambda": 0.32, "transport_electron_phonon_coupling": 0.34, "phonon_energy_below_which_half_of_the_transport_coupling_lies_meV": 29, "phonon_energy_below_which_half_of_the_resistivity_at_77K_lies_meV": 22}, "structure": {"cell": {"a": 10.194, "b": 3.116, "c": 5.384, "beta": 99.59}, "sites": [["Ti", "4i", 0.3736, 0, 0.1106], ["Nb", "4i", 0.1313, 0, 0.3661], ["C", "2a", 0, 0, 0], ["C", "4i", 0.2501, 0, 0.7535]], "relaxed_in": "r²SCAN", "starting_structure": "a calculated one from the Alexandria database"}, "ground_state": {"method": "r²SCAN", "program": "dft", "energy_above_hull_meV_per_atom": 11, "magnetic_order": "none"}, "notes_on_the_results": {"notes": ["In μΩ cm, the resistivity is 1207 times the transport coupling, λ_tr, over the square of the plasma energy in eV, times 0.80 for how fully 300 K excites the phonons, and times 0.91 for the rest: the current favours the states that scatter least, and the bands change within kT of the Fermi level. The rise with temperature and the value at 77 K are by Ziman's formula, which at 77 K lay 10 to 80% above the full Boltzmann equation in our tests.", "The wire is a square one along b, the best of three directions at right angles, whose walls scatter every electron diffusely. Wires in other directions may differ: in our two tests on cubic metals, they gave up to 7% more in NiAl, and about twice as much in ReO₃.", "The mean free path isn't scaled to the converged plasma energy, and its convergence with the mesh for the Fermi surface wasn't checked. With an eighth of the points on the mesh for the Fermi surface, the resistivity comes out within 1%, and the wire's differs by under 1%. The full mesh's density of states is within 3% of the converged one. The phonons' own mesh wasn't refined. At q = (0, 0, 0.5), q = (0.5, 0.5, 0) and q = (1, 0, −0.5) in the reciprocal axes of the cell that is given, where a distortion would double the primitive cell, the phonons are merely interpolated, so an instability there could be missed."]}, "run_times": {"this_property": ["r²SCAN single point, 2 runs (7 atoms): 7 s (120 k-points) and 17 s (1,024 k-points) on 4 vCPUs (AMD EPYC).", "r²SCAN relaxation (7 atoms, 432 k-points, 2 steps): 6 s on 16 vCPUs (AMD EPYC).", "r²SCAN DFPT electron–phonon coupling with its ground state, Boltzmann resistivity and Eliashberg equations (7 atoms, 432 k-points, 16-point q-mesh, 8,192-point fine k- and q-mesh): 43 min on 60 vCPUs (Intel Xeon).", "Together these used 43 vCPU-hours."]}}